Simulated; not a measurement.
{"formula": "Bi2O3", "space_group": "P2_1/c", "property": "point defect", "of": {"defect": "Cl on O's site", "site": ["O", "4e", 0.265, 0.5478, 0.373]}, "method": {"name": "r²SCAN supercell at one k-point, searched from several starting structures in PBEsol, corrected for its size, and set against HSE06's band edges", "program": "VASP 6.6.1, with our DFT code for the band edges and the permittivity, and pydefect 0.10.1 for the correction", "known_error": "Twenty donors' levels were 0.15 eV from measured ones on average, but the seven deeper than 0.1 eV were 0.4 off and the worst 1.4; formation energies were 0.5 eV off for Schottky and Frenkel pairs, nearly all in halides, and a like calculation of neutral oxygen vacancies was 0.8 eV off."}, "notes": ["Only the nearest neighbours are listed, so longer bonds may be left out. In such a compound of Bi, HSE06's gap may be too wide as well as too narrow, and the levels' depths err with it. The edges' error also passes into the formation energies of charged states, and of those with a shallow or localised carrier.", "The remaining notes are on the crystal's structure and ground state.", "With spin–orbit coupling a gap in r²SCAN is usually too narrow, so it needn't be nearer the real one than the gap without."], "caution": "Some of these results are doubtful; see the notes after them.", "structure": {"cell": {"a": 5.869, "b": 8.224, "c": 7.514, "beta": 112.92}, "sites": [["Bi", "4e", 0.0239, 0.1822, 0.3624], ["Bi", "4e", 0.4588, 0.5418, 0.723], ["O", "4e", 0.2321, 0.5287, 0.991], ["O", "4e", 0.265, 0.5478, 0.373], ["O", "4e", 0.2771, 0.1964, 0.2086]], "relaxed_in": "r²SCAN", "starting_structure": "a measured one from the Crystallography Open Database"}, "values": {"host_band_gap_eV": 3.37, "stable_charges": [1, -1], "further_charges_may_be_stable": true, "transition_levels": [{"charges": "+1/-1", "above_valence_band_eV": 2.73, "below_conduction_band_eV": 0.64}], "formation_energy_with_fermi_level_at_valence_band_top_eV": {"+1": -0.34, "-1": 5.13}, "formation_energy_with_fermi_level_in_mid_gap_eV": 1.35, "growth_for_these_energies": {"favours_the_defect": "most", "chemical_potentials_from_elements_at_0_K_eV": {"Cl": -2.27, "O": -2.14}, "in_equilibrium_with": ["elemental Bi", "solid Bi₂₄O₃₁Cl₁₀ from the Materials Project"]}}, "ground_state": {"method": "r²SCAN", "program": "our DFT code", "energy_above_hull_meV_per_atom": 0, "magnetic_order": "none"}, "notes_on_the_results": {"notes": ["Charges from +1 to −1 were calculated, in a supercell of 60 atoms whose images lie 10.1 Å apart. There, at one mean-value k-point, away from Γ, VASP relaxed eleven defect structures with PBEsol, and then, with r²SCAN, the best at each charge that the defect held. A relaxation stops, often at its first step in the second functional, once it is predicted to gain under 4 meV more in the first or 8 meV in the second, and that gain is counted. One that runs out of steps may have up to 50 meV left. The size correction (after Kumagai and Oba) uses a static permittivity of 22 to 42 by axis. Of three sites it is on the one that is lowest at a charge of +1, by 0.13 and 0.21 eV in PBEsol. Its other charges were started only there, and on another site its levels may differ.", "Aligned by the mean electrostatic potential, HSE06's valence-band top lies 0.45 eV below r²SCAN's, and its conduction-band bottom 0.18 eV above r²SCAN's, whose gap is 2.74 eV with the supercell's settings. These values leave out spin–orbit coupling, which narrows the ground state's gap by 0.28 eV. Unless it is said below, a deep level stays put while those edges move, so its depth changes by that edge's shift.", "The level (+1/−1) takes more than one electron at once, but there the charge 0 lies 0.07 eV higher with its electron self-trapped (and its self-interaction taken out), so near that a negative U isn't shown.", "At a charge of +1, it has 4 Bi at 2.71 to 3.14 Å and 6 O at 3.06 to 3.18 Å, where O had 4 Bi at 2.15 to 3.31 Å and 6 O at 2.79 to 3.24 Å, and lies 0.4 Å off the site. At a charge of −1, it has 6 Bi at 2.69 to 3.25 Å and 4 O at 2.96 to 3.16 Å, where O had 3 Bi at 2.15 to 2.43 Å and 3 O at 3.15 to 3.20 Å, and lies 0.8 Å off the site.", "The following capture's numbers are only for information, and aren't settled, since one of its two states is never stable. At a charge of 0 the defect can capture a hole from the valence-band top, which frees 2.80 eV. The atoms then move, by 6.0 amu^½ Å in mass-weighted distance, and give 0.93 eV to phonons, so the emission peaks at 1.87 eV. Of that relaxation, 0.25 eV is the correction for the cell's size, mostly for the ions' polarisation beyond it. The motion and its forces are only those within the cell. By the forces that set off that motion, the phonons' mean energy is 37 meV, and so the Huang–Rhys factor is 25. That makes the band 0.44 eV wide at half its height in the cold, and 0.56 eV at 300 K. The two states' parabolas cross 0.95 eV up, which is the classical barrier to capture without light. Any error in HSE06's gap passes into these energies. This capture is at the level (+1/0), 2.80 eV above the valence-band top and 0.57 eV below the conduction-band bottom. That isn't among the levels above, since the state at a charge of 0 misses being stable by 0.07 eV where it comes nearest. In that state the electron traps itself. 46% of its orbital is on one Bi, with 10% on another Bi nearby. The first Bi's 4 bonds to O, of 2.16 to 2.65 Å, change by between −0.02 and +0.35 Å, and its bond to Cl, of 2.80 Å, lengthens by 0.22 Å. The Bi moves 0.24 Å relative to those neighbours.", "With the Fermi level at the valence-band top, the formation energy is 2.46 eV at a charge of 0. By these runs that charge is never stable.", "Cl₂ and O₂ are taken as no richer than at 1000 K and 1 bar, and all else is at 0 K. With the Fermi level less than 0.34 eV above the valence-band top its energy is below zero, so it would form until it had pushed the Fermi level back.", "The remaining notes are on the crystal's structure and ground state.", "Without spin–orbit coupling, a wide gap in r²SCAN of an oxide of Bi is typically within about 10% of the measured edge of absorption."]}, "run_times": {"this_property": ["Our DFT code, r²SCAN single point (20 atoms, 36 k-points): 8 s on 4 vCPUs (Intel Xeon).", "Our DFT code, HSE06 single point with band energies (20 atoms, 36 k-points, bands at 4 k-points): 87 s on 16 vCPUs (AMD EPYC).", "Our DFT code, r²SCAN single point with band energies (20 atoms, 60 k-points, bands at 4 k-points): 14 s on 4 vCPUs (Intel Xeon).", "Our DFT code, r²SCAN DFPT Γ-point phonons, permittivity and Born charges with their ground state (20 atoms, 48 k-points, 48-point k-mesh for the density and further k-points of its own for the field's response): 55 s on 16 vCPUs (AMD EPYC).", "pydefect, finite-size charge corrections, 15 runs: 2 to 4 s each on 4 vCPUs, summing to 39 s.", "Its runs, timed or not, include those on the perfect crystal, and any on an element, but not those behind its hull of competing phases."]}}